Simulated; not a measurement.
{"material": "amorphous SiO₂/largely crystalline HfO₂ with an oxide layer of 50% Tm and 50% Y", "family": "dipole layers between amorphous silica and largely crystalline hafnia", "design": {"dopant": "Y", "codopant": "Tm", "share": 50}, "added_cations_1e14_per_cm2": {"Tm": 3.63, "Y": 3.63}, "method": "Learned potentials made this structure. NEP89 quenched the two films, and PET-MAD relaxed them, and then, with every mass set to 25 u, melted the middle of the stack at 5000 K, held it at 3200 K for 4.5 ps, cooled it to 1400 K in 9 ps and then to 100 K, and relaxed it. r²SCAN in our DFT code at 500 eV (PAW, Γ point, dipole correction) then relaxed it for up to 12 steps, towards 0.12 eV/Å. Atoms tagged 0 stayed where the potentials put them, and those tagged 2 moved as one body. The undoped stacks' and crystalline oxides' values were calculated beforehand in our DFT code, with the same PAW files. A threshold shift is the vacuum step of a blank, which is the same stack with a layer of HfO₂, less this stack's. The learned potential is poor for open 4f shells, so it melted Lu in place of Tm, and only the DFT relaxation tells the two apart. There Tm is trivalent, with its 4f electrons held in the core, so their levels are left out of the gap.", "check_against_measurements": "This method missed its check: for six elements, differences between mean shifts were 0.32 V off, where 0.25 was allowed and predicting no change gives 0.44. That supports a large change's direction, and not its size. The other quantities are unchecked. No measured shift was compared for Tm. Measured with Y alone, in other stacks: −0.14 V for 0.1 nm of its oxide, and −0.22 V for 0.7 nm (Zheng et al., IEEE Transactions on Electron Devices, 2022).", "limits": "There is no silicon channel, gate metal or fixed charge, and the layer was put at the interface by hand. The potentials have no explicit long-range electrostatics. PET-MAD's energies favour large dipoles more than r²SCAN's do, so it probably exaggerates differences between layers. The slab's free faces can set its gap. The melt's height is fixed by an assumed volume for each oxide, which the added thickness mostly repeats.", "note": "This is one small glass. Its step scatters from glass to glass by 0.6 to 1.2 V, depending on the layer, so only the mean of many is a prediction. A state's shares are as our DFT code divides it among the atoms, and another division would give other shares.", "caution": "Some of these results are doubtful; see the notes after them.", "zero_of_the_shifts": "The blank only adds HfO₂ to HfO₂, which should shift nothing, yet its vacuum step lies 0.26 ± 0.05 V from that of the stack with no layer, for an unknown cause. So the zero of these shifts is unsure by about that much, and those from the blank were mostly more negative than the measured ones.", "threshold_shift_of_all_cells_V": {"mean": -0.305, "standard_error": 0.077, "cells": 127, "mean_from_the_stack_with_no_layer": -0.043}, "r2SCAN": {"vacuum_step_hafnia_less_silica_eV": -0.979, "slab_gap_eV": 4.022, "highest_filled_state_shares": {"Si": 0.0, "O": 0.94, "Hf": 0.05, "Y": 0.0, "Tm": 0.0}, "lowest_empty_state_shares": {"Si": 0.03, "O": 0.53, "Hf": 0.29, "Y": 0.06, "Tm": 0.09}, "threshold_shift_V": -0.44, "largest_force_left_eV_per_angstrom": 0.43, "dopants": {"Tm": {"effective_coordination_number": 4.99, "oxygen_bond_angstrom": 2.207, "share_of_its_oxygens_on_Si": 0.48, "share_of_its_oxygens_on_Hf": 0.52}, "Y": {"effective_coordination_number": 5.03, "oxygen_bond_angstrom": 2.226, "share_of_its_oxygens_on_Si": 0.58, "share_of_its_oxygens_on_Hf": 0.42}}, "Si_O_Si_bridges": 41, "oxygens_on_one_Si": 14, "O_O_bonds": 0}, "structure_from_the_learned_potentials": {"cell_angstrom": [10.5, 10.5, 29.0], "elements": "Si O O Si Si Si Si O O Si Si O Si O O O O O O Si O O Si O O O O Si O Si O Si O O O O O O Si O O O Si O Si O Si Si O Si O Si Si O O Si O O O O O O O Si O Si O O O O O O O O O Hf Hf Hf O O O Hf O Hf O Hf O Hf Hf Hf O O O Hf O O Hf Hf O O Hf Hf O O O Hf O O Hf O O Hf O O O O O Hf Hf O O Hf O O Hf O O Hf Hf O O O O O O O O O O O Hf O O O O Y O Y O O Y O Tm Y Tm O Tm O O Tm O O O O", "tags": "00011000001101010111011001100101111101110100111110001101111001001010101012121222221222212211211211212121112211121121212211221222211121121121112211111111111111111111", "positions_angstrom": [[0.76, 0.581, 5.82], [4.452, 4.374, 7.986], [8.65, 3.185, 6.709], [4.088, 3.904, 11.836], [9.568, 5.511, 10.183], [4.683, 7.5, 6.519], [5.706, 1.906, 5.912], [0.191, 9.733, 6.526], [2.17, 0.05, 5.167], [8.631, 1.666, 6.12], [6.462, 8.657, 9.887], [3.377, 7.395, 10.582], [9.533, 9.768, 7.669], [0.073, 3.477, 13.211], [4.379, 6.017, 5.906], [0.252, 5.114, 11.264], [1.183, 1.844, 6.745], [1.298, 1.151, 12.769], [8.16, 5.626, 10.93], [7.9, 10.386, 11.742], [5.341, 3.475, 5.648], [5.68, 9.806, 9.034], [6.746, 7.253, 15.443], [3.704, 10.429, 7.422], [3.813, 7.754, 7.875], [4.618, 0.255, 12.495], [9.978, 7.166, 9.962], [9.352, 4.511, 7.313], [2.787, 3.875, 6.009], [0.025, 5.147, 12.877], [4.206, 8.718, 5.529], [2.066, 4.899, 15.038], [10.106, 9.847, 9.169], [6.421, 6.994, 13.792], [6.811, 0.958, 11.248], [5.228, 2.771, 11.928], [7.197, 1.58, 5.369], [5.92, 8.049, 11.297], [3.148, 4.502, 8.953], [8.227, 7.804, 15.596], [8.646, 0.603, 7.362], [3.861, 4.498, 10.378], [1.56, 3.396, 6.956], [2.054, 3.38, 8.502], [2.838, 7.366, 9.099], [1.405, 5.642, 13.709], [0.295, 8.599, 9.942], [1.544, 2.717, 13.108], [1.602, 8.394, 9.043], [7.62, 7.162, 7.668], [9.89, 1.242, 5.126], [4.726, 0.668, 8.452], [5.207, 1.224, 11.389], [2.63, 3.258, 12.102], [8.622, 8.436, 7.665], [0.176, 10.47, 12.451], [6.934, 7.277, 9.134], [4.4, 1.3, 9.919], [0.944, 4.895, 16.256], [9.582, 4.357, 8.909], [0.354, 4.46, 6.677], [0.573, 9.215, 11.461], [4.675, 0.869, 5.192], [4.265, 4.461, 6.361], [9.336, 0.653, 11.865], [3.661, 10.243, 5.797], [2.316, 5.864, 8.743], [8.454, 5.859, 7.084], [2.052, 3.245, 14.598], [5.608, 1.663, 7.529], [6.963, 0.437, 15.364], [6.298, 7.531, 6.781], [9.922, 1.355, 20.054], [6.432, 1.437, 23.871], [7.396, 8.123, 19.466], [4.994, 1.436, 22.345], [5.952, 1.336, 18.787], [10.249, 4.931, 22.341], [6.106, 10.184, 22.058], [8.877, 4.93, 23.809], [3.58, 6.691, 21.866], [10.244, 1.435, 22.342], [1.344, 1.678, 16.51], [4.991, 8.437, 22.351], [3.578, 10.189, 21.863], [7.579, 10.184, 23.443], [8.838, 3.175, 21.858], [3.679, 6.552, 19.695], [7.582, 6.683, 23.444], [7.582, 3.18, 23.441], [4.65, 5.032, 12.827], [9.217, 5.926, 13.356], [3.621, 8.441, 23.823], [0.726, 5.141, 18.382], [9.286, 1.413, 16.447], [8.832, 6.685, 21.859], [0.601, 8.485, 18.285], [8.476, 10.07, 19.78], [1.18, 8.436, 23.87], [10.2, 4.917, 20.175], [2.329, 6.685, 23.448], [8.56, 3.205, 19.68], [6.115, 3.184, 22.05], [7.459, 1.453, 20.138], [1.829, 7.049, 18.995], [3.457, 3.162, 19.785], [0.866, 3.183, 22.05], [6.438, 4.931, 23.871], [0.235, 1.262, 18.174], [0.64, 8.561, 16.309], [5.744, 3.294, 15.415], [2.331, 3.183, 23.444], [4.4, 2.614, 17.902], [1.733, 10.183, 18.267], [0.858, 6.685, 22.057], [1.989, 2.087, 19.035], [0.856, 10.186, 22.057], [8.652, 6.599, 19.784], [2.327, 10.186, 23.447], [8.873, 8.435, 23.814], [5.754, 8.348, 16.145], [5.683, 8.581, 18.321], [3.622, 1.436, 23.82], [3.587, 3.182, 21.862], [7.352, 2.234, 16.02], [6.107, 6.686, 22.06], [1.185, 4.933, 23.87], [10.243, 8.436, 22.343], [4.998, 4.933, 22.347], [7.617, 4.936, 19.638], [9.943, 8.476, 20.176], [4.694, 8.28, 20.083], [8.828, 10.186, 21.856], [4.651, 4.85, 20.255], [4.871, 6.659, 18.081], [6.433, 8.434, 23.874], [3.524, 8.457, 13.963], [6.531, 5.727, 15.954], [1.18, 1.439, 23.872], [4.724, 1.636, 20.279], [3.073, 0.989, 17.396], [4.612, 10.336, 18.083], [3.626, 4.934, 23.816], [8.872, 1.43, 23.816], [9.875, 6.658, 18.158], [6.689, 4.623, 14.002], [3.472, 5.363, 15.553], [5.178, 9.963, 14.451], [8.382, 3.456, 14.874], [2.7, 4.748, 18.663], [8.988, 9.743, 15.606], [9.62, 9.981, 18.09], [4.88, 4.73, 16.945], [4.277, 7.188, 12.433], [1.934, 9.364, 14.899], [7.913, 9.232, 10.544], [10.375, 3.076, 15.662], [3.43, 0.206, 15.582], [7.195, 2.767, 17.973], [7.911, 7.378, 12.218], [7.702, 9.506, 13.084], [0.034, 9.851, 13.941], [7.048, 10.215, 18.301], [10.048, 3.366, 18.078]]}, "structure_after_r2SCAN": {"cell_angstrom": [10.5, 10.5, 29.0], "elements": "Si O O Si Si Si Si O O Si Si O Si O O O O O O Si O O Si O O O O Si O Si O Si O O O O O O Si O O O Si O Si O Si Si O Si O Si Si O O Si O O O O O O O Si O Si O O O O O O O O O Hf Hf Hf O O O Hf O Hf O Hf O Hf Hf Hf O O O Hf O O Hf Hf O O Hf Hf O O O Hf O O Hf O O Hf O O O O O Hf Hf O O Hf O O Hf O O Hf Hf O O O O O O O O O O O Hf O O O O Y O Y O O Y O Tm Y Tm O Tm O O Tm O O O O", "tags": "00011000001101010111011001100101111101110100111110001101111001001010101012121222221222212211211211212121112211121121212211221222211121121121112211111111111111111111", "positions_angstrom": [[0.76, 0.581, 5.82], [4.452, 4.374, 7.986], [8.65, 3.185, 6.709], [3.597, 3.613, 11.814], [9.513, 5.476, 10.176], [4.683, 7.5, 6.519], [5.706, 1.906, 5.912], [0.191, 9.733, 6.526], [2.17, 0.05, 5.167], [8.631, 1.666, 6.12], [6.339, 8.547, 9.874], [3.095, 7.501, 10.449], [9.533, 9.768, 7.669], [-0.26, 3.209, 13.09], [4.379, 6.017, 5.906], [0.14, 5.078, 11.343], [1.183, 1.844, 6.745], [0.964, 0.8, 12.855], [8.088, 5.573, 10.883], [7.69, 10.134, 11.813], [5.341, 3.475, 5.648], [5.618, 9.768, 9.04], [5.999, 6.676, 15.283], [3.704, 10.429, 7.422], [3.813, 7.754, 7.875], [4.156, 0.102, 12.46], [9.951, 7.051, 9.823], [9.352, 4.511, 7.313], [2.787, 3.875, 6.009], [-0.229, 4.905, 12.917], [4.206, 8.718, 5.529], [1.584, 4.299, 15.187], [10.025, 9.83, 9.193], [5.868, 6.371, 13.61], [6.546, 0.738, 11.542], [4.884, 2.619, 11.992], [7.197, 1.58, 5.369], [5.731, 7.864, 11.228], [3.122, 4.511, 8.919], [7.446, 7.321, 15.359], [8.646, 0.603, 7.362], [3.647, 4.462, 10.446], [1.56, 3.396, 6.956], [2.054, 3.38, 8.502], [2.69, 7.384, 8.945], [1.066, 5.326, 13.936], [0.216, 8.498, 9.817], [1.186, 2.368, 13.009], [1.409, 8.328, 8.747], [7.62, 7.162, 7.668], [9.89, 1.242, 5.126], [4.726, 0.668, 8.452], [4.943, 1.035, 11.464], [2.186, 2.846, 11.859], [8.622, 8.436, 7.665], [-0.022, 10.07, 12.436], [6.881, 7.206, 9.101], [4.336, 1.258, 9.916], [0.229, 4.181, 16.154], [9.582, 4.357, 8.909], [0.354, 4.46, 6.677], [0.544, 9.004, 11.342], [4.675, 0.869, 5.192], [4.265, 4.461, 6.361], [9.139, 0.357, 11.964], [3.661, 10.243, 5.797], [2.286, 5.844, 8.616], [8.454, 5.859, 7.084], [1.716, 2.792, 14.486], [5.608, 1.663, 7.529], [6.077, -0.219, 15.16], [6.298, 7.531, 6.781], [8.879, 0.675, 19.766], [5.332, 0.688, 23.595], [6.356, 7.447, 19.252], [3.894, 0.687, 22.069], [4.911, 0.643, 18.509], [9.15, 4.183, 22.065], [5.007, 9.436, 21.782], [7.777, 4.181, 23.533], [2.481, 5.943, 21.59], [9.144, 0.687, 22.066], [0.45, 1.163, 16.264], [3.892, 7.688, 22.075], [2.479, 9.44, 21.587], [6.48, 9.436, 23.167], [7.739, 2.427, 21.582], [2.648, 5.827, 19.447], [6.482, 5.935, 23.168], [6.483, 2.432, 23.165], [3.847, 4.674, 12.971], [8.996, 5.684, 13.424], [2.521, 7.692, 23.547], [-0.369, 4.454, 18.168], [8.479, 0.786, 16.105], [7.732, 5.937, 21.583], [-0.447, 7.787, 18.03], [7.461, 9.401, 19.494], [0.08, 7.688, 23.594], [8.98, 4.193, 19.925], [1.23, 5.937, 23.172], [7.509, 2.537, 19.403], [5.016, 2.435, 21.774], [6.428, 0.797, 19.843], [0.932, 6.436, 18.479], [2.419, 2.409, 19.543], [-0.234, 2.435, 21.774], [5.338, 4.183, 23.595], [-0.755, 0.616, 17.91], [-0.365, 7.805, 16.065], [4.979, 2.68, 15.277], [1.232, 2.435, 23.168], [3.375, 1.936, 17.684], [0.668, 9.504, 17.971], [-0.241, 5.937, 21.781], [0.982, 1.318, 18.798], [-0.243, 9.438, 21.781], [7.552, 5.89, 19.512], [1.228, 9.438, 23.171], [7.773, 7.687, 23.538], [4.895, 7.674, 15.944], [4.671, 7.883, 18.119], [2.523, 0.688, 23.544], [2.488, 2.434, 21.586], [6.573, 1.536, 15.734], [5.008, 5.938, 21.784], [0.086, 4.184, 23.594], [9.144, 7.688, 22.067], [3.899, 4.184, 22.071], [6.492, 4.255, 19.135], [8.9, 7.756, 19.901], [3.624, 7.59, 19.866], [7.729, 9.438, 21.58], [3.692, 4.088, 19.914], [3.973, 5.959, 17.958], [5.333, 7.686, 23.598], [3.055, 7.84, 13.597], [5.9, 5.154, 15.85], [0.08, 0.69, 23.596], [3.701, 0.857, 20.021], [2.033, 0.224, 17.125], [3.618, 9.634, 17.789], [2.526, 4.186, 23.54], [7.773, 0.682, 23.54], [8.819, 5.98, 17.935], [5.864, 4.004, 13.896], [2.866, 4.691, 15.982], [4.179, 9.508, 14.374], [7.596, 2.765, 14.516], [1.311, 4.069, 19.121], [8.398, 9.152, 15.263], [8.607, 9.347, 17.803], [4.572, 3.981, 17.112], [4.016, 6.761, 12.102], [1.222, 7.958, 14.665], [7.746, 9.148, 10.521], [9.589, 2.488, 15.32], [2.278, -0.829, 15.429], [6.162, 2.105, 17.661], [7.576, 7.014, 12.395], [7.574, 9.132, 13.08], [-0.251, 9.177, 13.763], [6.021, 9.525, 18.087], [9.007, 2.706, 17.808]]}, "notes_on_the_results": {"known_limit": "Where our DFT code holds a lanthanide's 4f shell in the core, it uses pslibrary's PAW files with an added f projector. That projector was set by agreement with VASP, so a repeat in VASP isn't wholly independent. "}, "run_times": ["melt and quench of 2 cells with the learned potential PET-MAD, 64 runs (164 atoms): 2,358 to 5,002 s each on 4 vCPUs (AMD EPYC, Intel Xeon).", "r²SCAN relaxation in our DFT code, 128 runs (164 atoms): 153 to 1,364 s each on 16 vCPUs (AMD EPYC, Intel Xeon).", "HSE06 single point in our DFT code, 4 runs (164 atoms): 832 to 1,126 s each on 16 vCPUs (AMD EPYC, Intel Xeon)."]}